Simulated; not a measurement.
{"formula": "Ca3Fe2Sn7", "space_group": "Cmmm", "property": "altermagnetism and spin splitting", "method": {"name": "r²SCAN", "program": "dft", "known_error": "Its classing of a given order agreed with a second analysis for all 137 antiferromagnets in our tests, so it is as sure as the calculated order and structure."}, "notes": ["In the calculated order, spins are opposed in all of the Fe–Fe pairs at 4.60 Å and in none at 4.71 Å. The real crystal's pattern can be another.", "The values leave out spin–orbit coupling.", "The remaining notes are on the crystal's structure and ground state.", "r²SCAN puts the magnetic metals Cr, Fe and Co too low in energy beside many of their compounds, so one that has been made can seem unstable, most of all where that element is among its competing phases. r²SCAN puts grey tin, the reference for Sn, about 0.1 eV per atom too far below white tin, the metal (against the real difference in Mehl et al., arXiv:2010.07168). So a metal's formation energy can be about 0.1 eV too high for each Sn atom, as our fit to measured intermetallics also finds, with a wide scatter. That changes its energy above the hull only where elemental Sn is a competing phase.", "r²SCAN can give a metal moments that are too large, or that the real one lacks, and can choose the wrong order."], "caution": "The crystal's structure or ground state is in some doubt; see the notes after the results.", "structure": {"cell": {"a": 4.604, "b": 27.797, "c": 4.707}, "sites": [["Ca", "2a", 0, 0, 0], ["Ca", "4j", 0, 0.316, 0.5], ["Fe", "4i", 0, 0.1273, 0], ["Sn", "2c", 0.5, 0, 0.5], ["Sn", "4i", 0, 0.2184, 0], ["Sn", "4i", 0, 0.4129, 0], ["Sn", "4j", 0, 0.0881, 0.5]], "relaxed_in": "r²SCAN", "starting_structure": "a guess, made by putting other elements into a known structure and scaling its cell"}, "values": {"is_altermagnet": false, "largest_spin_moment_within_a_sphere_μB": 2.5}, "ground_state": {"method": "r²SCAN", "program": "dft", "energy_above_hull_meV_per_atom": 149, "magnetic_order": "antiferromagnetic"}, "notes_on_the_results": {"notes": ["It isn't an altermagnet, since a translation takes one spin's atoms to the other's, which makes the two spins' bands the same at every k-point. None of the orders that were searched is one.", "The remaining notes are on the crystal's structure and ground state.", "In its magnetic order, a distortion strains the crystal by up to 0.2% and shifts atoms by up to 0.03 Å, which is averaged out in the structure that is given."]}}